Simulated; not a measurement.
{"formula": "Rb2PbSb2", "space_group": "C2/m", "property": "Bader charges", "method": {"name": "r²SCAN+rVV10, with Bader's analysis of the density", "program": "our DFT code", "known_error": "In our tests on over 100 crystals, our DFT code's and VASP's mean charges of an element differed by 0.01 e in the median, and by about 0.3 e at most, in perchlorates, where our DFT code's match a calculation with all the electrons."}, "notes": ["Sites are numbered by element in the order of the structure's list, and are given only where an element's atoms differ by 0.05 e or more.", "A Bader charge is not an oxidation state: in a salt it's usually smaller, and in an alloy it also counts how the atoms share the space.", "Our own script averages the atoms' charges, and gives any maximum of the density on a bond between two like atoms of a non-metal or metalloid to those atoms.", "The values leave out spin–orbit coupling.", "The remaining notes are on the crystal's structure and ground state.", "The ground state's two gaps alone don't show whether spin–orbit coupling has inverted the bands.", "Without spin–orbit coupling, the gap in r²SCAN+rVV10 of a compound of Pb, Bi or Po can be far wider than the real one, as it is in PbTe and Bi₂Te₃."], "structure": {"cell": {"a": 12.748, "b": 5.859, "c": 11.715, "beta": 118.32}, "sites": [["Rb", "4i", 0.0111, 0, 0.1814], ["Rb", "4i", 0.1756, 0, 0.5977], ["Pb", "4i", 0.2866, 0, 0.146], ["Sb", "4i", 0.3698, 0, 0.943], ["Sb", "4i", 0.4749, 0, 0.6076]], "relaxed_in": "r²SCAN+rVV10", "starting_structure": "a calculated one from the Alexandria database"}, "values": {"mean_charges_e": {"Rb": 0.73, "Pb": 0.06, "Sb": -0.76}, "charges_of_unlike_sites_e": {"Sb1": -0.61, "Sb2": -0.91}, "mean_basin_volumes_Å3": {"Rb": 30.5, "Pb": 37.5, "Sb": 47.1}}, "ground_state": {"method": "r²SCAN+rVV10", "program": "our DFT code", "energy_above_hull_meV_per_atom": 36, "magnetic_order": "none"}, "run_times": {"this_property": ["Our DFT code, r²SCAN+rVV10 single point with Bader charges (10 atoms, 240 k-points): 39 s on 16 vCPUs (Intel Xeon)."]}}